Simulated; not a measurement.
{"formula": "Cs2Cu2Sb2Se5", "space_group": "P-1", "property": "Mössbauer parameters", "of": {"nucleus": "121Sb"}, "method": {"name": "r²SCAN+rVV10", "program": "dft", "known_error": "In our tests its isomer shifts missed 16 measured ones by 0.5 mm/s on average, and its quadrupole couplings missed 83 measured ones of various elements, three of them Sb's, by 10% in the median."}, "notes": ["The parameters are for atoms at rest. Velocities are for the γ ray of 37.13 keV. The coupling is eQVzz, for the ground level's tabulated quadrupole moment Q of −543 mb (Stone, IAEA, INDC(NDS)-0833, 2021). A site's number counts its element's sites in the structure's order.", "The isomer shift is against InSb, from the density at the nucleus by a straight line that is fitted to the measured shifts of 16 sites. In our tests that line put InSb itself at +0.47 mm/s, and not at zero. How well it ranks similar crystals hasn't been tested.", "Spin–orbit coupling is left out, which can move the gradients at and beside Sb. In our tests it moved some heavy elements' by next to nothing, and Bi's in Bi₂Se₃ by over half.", "The remaining notes are on the crystal's structure and ground state.", "r²SCAN+rVV10 puts Cu's and Ag's filled d levels too high, so such a compound's gap is typically 0.6 to 1.1 eV too narrow, and can close."], "values": {"sites": {"Sb1": {"isomer_shift_mm_per_s": -2.95, "quadrupole_coupling_mm_per_s": 11.18, "Vzz_1e21_V_per_m2": -25.5, "asymmetry": 0.72, "Vzz_axis": "at 58° to its shortest bond (to Se)"}, "Sb2": {"isomer_shift_mm_per_s": -4.49, "quadrupole_coupling_mm_per_s": 8.78, "Vzz_1e21_V_per_m2": -20.0, "asymmetry": 0.23, "Vzz_axis": "at 51° to its shortest bond (to Se)"}}, "mean_isomer_shift_mm_per_s": -3.72}, "structure": {"cell": {"a": 7.589, "b": 8.762, "c": 10.285, "alpha": 91.85, "beta": 92.28, "gamma": 103.56}, "sites": [["Cs", "2i", 0.2354, 0.4467, 0.386], ["Cs", "2i", 0.2366, 0.302, 0.9041], ["Cu", "2i", 0.0947, 0.9913, 0.6094], ["Cu", "2i", 0.3734, 0.8691, 0.5719], ["Sb", "2i", 0.3006, 0.856, 0.8813], ["Sb", "2i", 0.3187, 0.9215, 0.2617], ["Se", "2i", 0.0161, 0.1154, 0.1862], ["Se", "2i", 0.0718, 0.8001, 0.4221], ["Se", "2i", 0.2434, 0.6793, 0.0872], ["Se", "2i", 0.3498, 0.6538, 0.7149], ["Se", "2i", 0.4155, 0.16, 0.6092]], "relaxed_in": "r²SCAN+rVV10", "starting_structure": "a measured one from the Crystallography Open Database"}, "ground_state": {"method": "r²SCAN+rVV10", "program": "dft", "energy_above_hull_meV_per_atom": 6, "magnetic_order": "none"}, "notes_on_the_results": {"notes": ["By Löwdin's projections, Sb1's valence shell holds 1.74 s and 2.71 p electrons, of which the p orbital along the axis of Vzz holds 1.09 electrons, and the two across it 0.81 each on average; Sb2's valence shell holds 1.81 s and 2.62 p electrons, of which the p orbital along the axis of Vzz holds 1.01 electrons, and the two across it 0.81 each on average. These counts move charge from anions to cations, so they compare only between sites with like neighbours, and to about 0.03 electron. In our tests such counts followed large changes of a gradient, but not always those of about 10%. In a few test crystals an s electron was worth about −19 mm/s of shift, and a p electron +1."]}, "run_times": {"this_property": ["r²SCAN+rVV10 single point with electric field gradients (22 atoms, 72 k-points): 43 s on 16 vCPUs (AMD EPYC).", "r²SCAN+rVV10 single point (22 atoms, 72 k-points): 69 s on 16 vCPUs (AMD EPYC).", "Together these used 30 vCPU-minutes."]}}